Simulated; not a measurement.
{"formula": "Re2Te3Se", "space_group": "P-1", "property": "orbital make-up of the electronic states", "method": {"name": "r²SCAN+rVV10, with Löwdin's projections of the states", "program": "our DFT code", "known_error": "In our tests on 61 crystals, our DFT code and VASP agreed within 0.05 eV on a centre and 1 point on a share nine times in ten, but another choice of orbitals often changes a share by 10 to 60% of itself, and typically moves a centre by 0.1 eV, or by 0.3 for an early metal's d and 0.7 for a metal's p."}, "notes": ["Our DFT code projects the states on free atoms' orbitals, made orthogonal by Löwdin's method, and our own script averages over energy, so counts and shares are approximate.", "A shell's centre is the mean energy of the middle 80% of its filled states, over all its element's atoms, and its marks are the means around their 10% and 90% points. Its count includes its share of the bonds, so a formally empty shell has one too.", "Energies are from the valence-band top, and states are counted down to −12 eV, or −17 for Te 5s, Te 5p and Se 4p. A shell may have gaps between its marks, so its centre is a mean and needn't be a level. Weight in a distant band can pull a mark far out, and the centre too.", "The shares of the highest filled and the lowest empty state are means over any states that are degenerate with them. Those within 0.3 eV can differ, since a flatter band nearby can outweigh that state.", "The rest of the states lies in shells that aren't named, such as most elements' outer s, or in no orbital, as between the atoms. Most metals' empty p shells aren't projected on, so their neighbours' counts and shares take in part of that weight.", "These states are calculated without spin–orbit coupling, which would split Re 5d, Se 4p and Te 5p.", "The remaining notes are on the crystal's structure and ground state.", "Without spin–orbit coupling, a narrow gap in r²SCAN+rVV10 of a compound of Sb, Te, Hg or Tl can be too wide as well as too narrow."], "structure": {"cell": {"a": 6.949, "b": 7.117, "c": 7.159, "alpha": 75.02, "beta": 76.74, "gamma": 61.08}, "sites": [["Re", "2i", 0.0108, 0.3002, 0.0039], ["Re", "2i", 0.4207, 0.3223, 0.0109], ["Te", "2i", 0.157, 0.866, 0.1931], ["Te", "2i", 0.3535, 0.6566, 0.7348], ["Te", "2i", 0.3881, 0.1044, 0.7769], ["Se", "2i", 0.1031, 0.3916, 0.2711]], "relaxed_in": "r²SCAN+rVV10", "starting_structure": "a calculated one from the Open Quantum Materials Database"}, "values": {"filled_shells": {"Re 5d": {"electrons_per_atom": 6.0, "centre_eV": -3.0, "lower_mark_eV": -5.9, "upper_mark_eV": -0.9}, "Te 5s": {"electrons_per_atom": 1.8, "centre_eV": -11.66, "lower_mark_eV": -13.0, "upper_mark_eV": -6.9}, "Te 5p": {"electrons_per_atom": 4.1, "centre_eV": -3.47, "lower_mark_eV": -6.1, "upper_mark_eV": -1.1}, "Se 4p": {"electrons_per_atom": 4.2, "centre_eV": -4.37, "lower_mark_eV": -6.4, "upper_mark_eV": -1.7}}, "shares_within_0.3_eV_of_the_valence_band_top_percent": {"Te 5p": 67, "Re 5d": 21, "Se 4p": 8, "Te 5s": 1, "the rest": 3}, "shares_within_0.3_eV_of_the_conduction_band_bottom_percent": {"Re 5d": 60, "Te 5p": 27, "Se 4p": 5, "Te 5s": 1, "the rest": 7}, "shares_of_the_highest_filled_state_percent": {"Te 5p": 81, "Re 5d": 9, "Se 4p": 7, "the rest": 3}, "shares_of_the_lowest_empty_state_percent": {"Re 5d": 63, "Te 5p": 26, "Se 4p": 4, "Te 5s": 1, "the rest": 7}}, "ground_state": {"method": "r²SCAN+rVV10", "program": "our DFT code", "energy_above_hull_meV_per_atom": 37, "magnetic_order": "none"}, "run_times": {"this_property": ["Our DFT code, r²SCAN+rVV10 single point with density of states (12 atoms, 5×5×5 k-mesh, 648-point k-mesh for the density of states): 72 s on 16 vCPUs (Intel Xeon)."]}}